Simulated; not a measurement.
{"formula": "ZrGeO4", "space_group": "I4_1/a", "property": "point defect", "of": {"defect": "interstitial O"}, "method": {"name": "r²SCAN supercell at one k-point, searched from several starting structures in PBEsol, corrected for its size, and set against HSE06's band edges", "program": "VASP 6.6.1, with our DFT code for the band edges and the permittivity, and pydefect 0.10.1 for the correction", "known_error": "This sort of defect wasn't checked systematically, but donors' levels deeper than 0.1 eV were 0.4 eV from measured ones on average, and anion vacancies' 0.6 eV; formation energies were 0.5 eV off for Schottky and Frenkel pairs, nearly all in halides, and a like calculation of neutral oxygen vacancies was 0.8 eV off."}, "notes": ["Charges from +2 to −2 were calculated, in a supercell of 96 atoms whose images lie 9.7 Å apart. There, at one mean-value k-point, away from Γ, VASP relaxed 17 defect structures with PBEsol, and then, with r²SCAN, the best at each charge that the defect held. A relaxation stops, often at its first step in the second functional, once it is predicted to gain under 4 meV more in the first or 8 meV in the second, and that gain is counted. One that runs out of steps may have up to 50 meV left. The size correction (after Kumagai and Oba) uses a static permittivity of 14.5 to 18.4 by axis.", "The remaining notes are on the crystal's structure and ground state.", "The gap in r²SCAN is typically 20 to 30% too narrow, by our tests."], "caution": "Some of these results are doubtful; see the notes after them.", "structure": {"origin_choice": 2, "cell": {"a": 4.872, "c": 10.595}, "sites": [["Zr", "4a", 0, 0.25, 0.125], ["Ge", "4b", 0, 0.25, 0.625], ["O", "16f", 0.172, 0.0166, 0.2935]], "relaxed_in": "r²SCAN", "starting_structure": "a measured one from the Crystallography Open Database"}, "values": {"host_band_gap_eV": 5.78, "stable_charges": [2, 1, 0, -2], "transition_levels": [{"charges": "+2/+1", "above_valence_band_eV": 0.78, "below_conduction_band_eV": 5.0}, {"charges": "+1/0", "above_valence_band_eV": 1.11, "below_conduction_band_eV": 4.67}, {"charges": "0/-2", "above_valence_band_eV": 2.82, "below_conduction_band_eV": 2.96}], "formation_energy_with_fermi_level_at_valence_band_top_eV": {"+2": 1.57, "+1": 2.35, "0": 3.46, "-1": 6.89, "-2": 9.1}, "formation_energy_with_fermi_level_in_mid_gap_eV": 3.32, "growth_for_these_energies": {"favours_the_defect": "most", "chemical_potentials_from_elements_at_0_K_eV": {"O": -1.1}, "in_equilibrium_with": ["O₂ gas at 1000 K and 1 bar"]}, "opposite_growth": {"chemical_potentials_from_elements_at_0_K_eV": {"O": -2.79}, "in_equilibrium_with": ["elemental Ge", "solid Zr₃GeO₈ from the Materials Project"], "adds_to_formation_energy_eV": 1.69}, "unpaired_electrons": {"+2": 0, "+1": 1, "0": 0, "-2": 0}, "capture_of_a_carrier": {"charge_before": 1, "captures": "electron", "zero_phonon_line_eV": 4.67, "relaxation_energy_eV": 1.02, "mean_phonon_energy_meV": 66, "huang_rhys_factor": 15.5, "classical_barrier_to_nonradiative_capture_eV": 3.24, "emission_peak_if_radiative_eV": 3.65, "emission_width_at_300_K_eV": 0.66}}, "ground_state": {"method": "r²SCAN", "program": "our DFT code", "energy_above_hull_meV_per_atom": 0, "magnetic_order": "none"}, "notes_on_the_results": {"notes": ["Aligned by the mean electrostatic potential, HSE06's valence-band top lies 0.79 eV below r²SCAN's, and its conduction-band bottom 0.38 eV above r²SCAN's, whose gap is 4.60 eV with the supercell's settings. Unless it is said below, a deep level stays put while those edges move, so its depth changes by that edge's shift.", "The level (0/−2) takes more than one electron at once (negative U), and there the charge −1 lies 0.61 eV higher.", "At a charge of −2, it has 2 Ge at 1.90 to 1.92 Å, 2 O at 2.29 Å and 2 Zr at 2.33 to 2.50 Å. At a charge of 0, it has 1 O at 1.46 Å. At a charge of +1, with one unpaired electron and 77% of the atoms' spin on three O, it has 1 O at 1.38 Å. At a charge of +2, it has 2 O at 1.42 to 1.55 Å.", "From its element at 0 K, whatever else that would form, it costs 1.10 eV less.", "At a charge of +1 the defect can capture an electron from the conduction-band bottom, which frees 4.67 eV. The atoms then move, by 2.5 amu^½ Å in mass-weighted distance, and give 1.02 eV to phonons, so the emission peaks at 3.65 eV. Of that relaxation, 0.30 eV is the correction for the cell's size, mostly for the ions' polarisation beyond it. The motion and its forces are only those within the cell. By the forces that set off that motion, the phonons' mean energy is 66 meV, and so the Huang–Rhys factor is 15. That makes the band 0.61 eV wide at half its height in the cold, and 0.66 eV at 300 K. The two states' parabolas cross 3.2 eV up, which is the classical barrier to capture without light. Any error in HSE06's gap passes into these energies. Stiff modes rule the phonons' mean energy, so the Huang–Rhys factor is a lower bound. The electron is taken from its band's edge, though by this method it first traps itself in this crystal, by perhaps 0.26 eV, which would lower the zero-phonon line by as much. In our tests in GaN, this method's emission peaks were 0.15 to 0.9 eV too low.", "O₂ is taken as no richer than at 1000 K and 1 bar, and all else is at 0 K. With the Fermi level less than 1.23 eV below the conduction-band bottom its energy is below zero, so it would form until it had pushed the Fermi level back.", "The level (+2/+1) lies inside r²SCAN's own valence band, and would leave the gap if it moved with that edge to HSE06's. Each charge's spin was chosen in PBEsol, at a k-point that splits degenerate levels, so a higher one may be the true one. Only its likeliest places were calculated, so a lower one may have been missed. Only the nearest neighbours are listed, so longer bonds may be left out. HSE06 often makes so wide a gap too narrow, by a few tenths of an eV or, in the widest, by over 2 eV, so levels may lie further from one edge or both than is given, and one just inside the true gap may be missed. The edges' error also passes into the formation energies of charged states, and of those with a shallow or localised carrier."]}, "run_times": {"this_property": ["Our DFT code, r²SCAN single point (12 atoms, 75 k-points): 4 s on 4 vCPUs (Intel Xeon).", "Our DFT code, HSE06 single point with band energies (12 atoms, 4×4×4 k-mesh, bands at 4 k-points): 38 s on 16 vCPUs (AMD EPYC).", "Our DFT code, r²SCAN single point with band energies (12 atoms, 147 k-points, bands at 4 k-points): 8 s on 4 vCPUs (AMD EPYC).", "Our DFT code, r²SCAN DFPT Γ-point phonons, permittivity and Born charges with their ground state (12 atoms, 75 k-points, further k-points of its own for the field's response): 14 s on 16 vCPUs (AMD EPYC).", "pydefect, finite-size charge corrections, 17 runs: 2 to 3 s each on 4 vCPUs, summing to 37 s.", "Its runs, timed or not, include those on the perfect crystal, and any on an element, but not those behind its hull of competing phases."]}}